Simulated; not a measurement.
{"material": "amorphous SiO₂/largely crystalline HfO₂ with an oxide layer of 75% Mo and 25% Ta", "family": "dipole layers between amorphous silica and largely crystalline hafnia", "design": {"dopant": "Ta", "codopant": "Mo", "share": 75}, "added_cations_1e14_per_cm2": {"Mo": 5.44, "Ta": 1.81}, "method": "Learned potentials made this structure. NEP89 quenched the two films, and PET-MAD relaxed them, and then, with every mass set to 25 u, melted the middle of the stack at 5000 K, held it at 3200 K for 4.5 ps, cooled it to 1400 K in 9 ps and then to 100 K, and relaxed it. r²SCAN at 500 eV (PAW, Γ point, dipole correction) then relaxed it for up to 12 steps, towards 0.12 eV/Å. Atoms tagged 0 stayed where the potentials put them, and those tagged 2 moved as one body. The undoped stacks' and crystalline oxides' values were calculated beforehand in the DFT code, with the same PAW files. A threshold shift is the vacuum step of a blank, which is the same stack with a layer of HfO₂, less this stack's.", "check_against_measurements": "This method missed its check: for six elements, differences between mean shifts were 0.32 V off, where 0.25 was allowed and predicting no change gives 0.44. That supports a large change's direction, and not its size. The other quantities are unchecked. No measured shift was compared for Mo.", "limits": "There is no silicon channel, gate metal or fixed charge, and the layer was put at the interface by hand. The potentials have no explicit long-range electrostatics. PET-MAD's energies favour large dipoles more than r²SCAN's do, so it probably exaggerates differences between layers. The slab's free faces can set its gap. The melt's height is fixed by an assumed volume for each oxide, which the added thickness mostly repeats.", "note": "This is one small glass. Its step scatters from glass to glass by 0.6 to 1.2 V, depending on the layer, so only the mean of many is a prediction. A state's shares are as the DFT code divides it among the atoms, and another division would give other shares.", "zero_of_the_shifts": "The blank only adds HfO₂ to HfO₂, which should shift nothing, yet its vacuum step lies 0.26 ± 0.05 V from that of the stack with no layer, for an unknown cause. So the zero of these shifts is unsure by about that much, and those from the blank were mostly more negative than the measured ones.", "threshold_shift_of_all_cells_V": {"mean": -0.42, "standard_error": 0.08, "cells": 127, "mean_from_the_stack_with_no_layer": -0.156}, "r2SCAN": {"vacuum_step_hafnia_less_silica_eV": -1.177, "slab_gap_eV": 2.736, "highest_filled_state_shares": {"O": 0.95, "Si": 0.0, "Hf": 0.04, "Mo": 0.0, "Ta": 0.0}, "lowest_empty_state_shares": {"O": 0.37, "Si": 0.01, "Hf": 0.01, "Mo": 0.6, "Ta": 0.0}, "threshold_shift_V": -0.162, "largest_force_left_eV_per_angstrom": 0.068, "dopants": {"Mo": {"effective_coordination_number": 3.8, "oxygen_bond_angstrom": 1.772, "share_of_its_oxygens_on_Si": 0.25, "share_of_its_oxygens_on_Hf": 0.46}, "Ta": {"effective_coordination_number": 4.68, "oxygen_bond_angstrom": 1.91, "share_of_its_oxygens_on_Si": 0.2, "share_of_its_oxygens_on_Hf": 0.7}}, "Si_O_Si_bridges": 44, "oxygens_on_one_Si": 8, "O_O_bonds": 0}, "structure_from_the_learned_potentials": {"cell_angstrom": [10.5, 10.5, 31.0], "elements": "O Si O O O O Si O O O Si O O O Si O O Si O Si O Si O O O Si O Si Si O Si Si O O O O Si O O O O O Si O O O O O Si Si Si Si O O O O O O O O Si O O Si Si Si O O Si O Si O Hf O O O Hf Hf Hf O O O Hf Hf O O O Hf Hf O O Hf O O O O Hf O O Hf Hf Hf O O O O O O Hf O Hf O O O O O Hf O Hf Hf O Hf O Hf O O O O O O Hf O Hf O O O O O Hf Hf O O O O O O O Mo O O O O O Mo Mo O Mo O O Ta O O O O Mo O O O O Mo O Ta O O O", "tags": "1010111101100101101110101000101111011100001000010010101001000001011011002222222111221221121211111221122211222111212121212121212122112212121112111111111111111111111111111111111", "positions_angstrom": [[5.462, 1.206, 12.97], [9.276, 6.598, 8.951], [2.536, 0.177, 11.225], [2.996, 5.014, 5.234], [5.435, 3.837, 12.394], [8.536, 8.126, 12.027], [0.001, 5.235, 13.422], [7.162, 2.265, 11.245], [1.563, 6.036, 6.965], [8.602, 6.16, 10.338], [1.067, 0.562, 11.783], [9.256, 2.443, 7.518], [2.486, 1.594, 8.958], [8.497, 10.395, 13.375], [8.118, 1.306, 7.407], [7.663, 10.235, 10.857], [3.758, 5.662, 11.958], [5.619, 5.34, 8.505], [4.642, 9.434, 11.729], [3.971, 10.331, 10.534], [7.398, 2.891, 13.776], [3.418, 9.474, 7.488], [2.297, 1.008, 15.93], [8.483, 7.932, 8.432], [3.673, 10.209, 14.084], [4.455, 5.193, 5.936], [5.246, 6.572, 5.574], [1.819, 4.564, 6.301], [4.994, 10.143, 13.155], [4.248, 5.209, 7.594], [2.196, 0.085, 14.589], [1.577, 2.689, 9.818], [2.864, 3.709, 13.472], [1.06, 5.025, 12.219], [0.328, 7.123, 8.897], [6.579, 6.241, 12.102], [8.767, 9.724, 11.943], [2.601, 3.639, 10.68], [0.644, 3.569, 8.805], [4.739, 2.2, 7.651], [10.146, 8.079, 6.523], [4.772, 8.794, 6.912], [8.155, 6.588, 11.833], [6.522, 4.073, 7.985], [7.016, 1.912, 6.373], [3.622, 9.763, 9.09], [6.17, 6.789, 8.032], [5.189, 0.884, 10.255], [5.922, 2.996, 6.894], [5.887, 7.631, 6.659], [6.815, 0.999, 10.294], [8.675, 8.676, 7.007], [1.285, 0.726, 13.403], [8.685, 10.321, 7.055], [0.684, 1.913, 10.942], [0.257, 4.085, 6.198], [2.465, 3.141, 6.822], [9.092, 5.704, 12.811], [2.119, 8.528, 7.341], [7.323, 1.287, 8.822], [10.026, 3.853, 7.651], [3.101, 0.407, 6.755], [5.366, 3.873, 5.634], [5.335, 5.289, 11.664], [0.922, 7.451, 7.404], [6.354, 2.515, 12.618], [9.142, 0.275, 16.056], [9.201, 5.213, 8.052], [2.588, 4.522, 12.04], [5.415, 5.207, 10.062], [3.167, 1.871, 7.503], [7.318, 8.254, 6.169], [9.695, 2.449, 24.237], [8.34, 9.453, 25.697], [3.089, 5.949, 25.707], [8.339, 5.949, 25.699], [9.707, 5.948, 24.23], [7.038, 4.196, 25.336], [9.707, 9.45, 24.228], [9.235, 5.905, 22.082], [1.697, 9.359, 21.89], [9.426, 7.587, 20.162], [1.793, 7.699, 25.337], [7.044, 7.7, 25.328], [7.374, 6.096, 18.215], [8.281, 0.713, 23.747], [5.89, 2.451, 25.765], [8.253, 4.075, 21.618], [3.366, 4.218, 18.492], [3.031, 4.192, 23.756], [1.456, 5.926, 21.967], [1.785, 0.701, 25.344], [9.664, 4.229, 20.124], [6.598, 0.729, 15.454], [4.201, 9.548, 22.096], [2.066, 9.776, 18.083], [0.288, 9.225, 20.362], [0.637, 2.449, 25.766], [5.56, 4.197, 23.952], [5.196, 9.57, 20.275], [2.746, 4.353, 21.731], [4.455, 5.95, 24.234], [0.311, 4.197, 23.954], [5.899, 5.954, 25.757], [1.674, 2.608, 21.548], [9.486, 2.458, 22.054], [3.044, 7.701, 23.753], [5.559, 0.703, 23.952], [4.443, 2.451, 24.244], [8.985, 1.104, 20.031], [2.657, 0.679, 21.607], [4.03, 5.959, 22.199], [5.9, 9.448, 25.758], [1.062, 0.589, 20.257], [5.57, 7.701, 23.94], [6.222, 0.952, 20.285], [7.038, 0.702, 25.336], [2.774, 4.436, 16.463], [4.454, 9.451, 24.236], [6.125, 1.939, 17.067], [3.081, 2.452, 25.725], [2.914, 7.646, 21.615], [8.282, 4.19, 23.748], [0.232, 5.988, 20.407], [0.648, 5.953, 25.761], [6.698, 6.614, 20.845], [3.089, 9.452, 25.708], [6.912, 2.493, 22.079], [0.311, 0.704, 23.953], [3.03, 0.713, 23.758], [0.113, 2.365, 20.174], [4.227, 7.816, 20.165], [1.786, 4.196, 25.343], [8.332, 2.451, 25.716], [1.461, 7.615, 20.05], [0.322, 7.7, 23.944], [7.807, 2.986, 16.713], [8.295, 7.702, 23.743], [7.888, 0.718, 21.622], [8.122, 7.757, 21.656], [9.425, 9.502, 21.985], [0.647, 9.447, 25.76], [1.548, 9.16, 15.095], [4.601, 0.41, 17.332], [4.99, 2.988, 15.591], [10.332, 10.031, 11.524], [5.088, 2.845, 18.531], [3.797, 4.184, 15.023], [6.902, 9.38, 21.49], [0.189, 7.358, 16.991], [7.681, 5.432, 15.236], [0.741, 6.375, 14.349], [3.697, 0.433, 19.878], [7.525, 9.805, 14.993], [2.9, 0.708, 17.734], [7.257, 8.688, 16.217], [0.303, 7.834, 15.378], [4.64, 5.792, 18.317], [2.396, 2.316, 18.428], [5.551, 2.726, 20.592], [1.769, 4.74, 19.632], [6.136, 9.226, 13.83], [4.139, 4.103, 20.351], [9.291, 8.381, 14.797], [9.16, 0.631, 17.801], [4.237, 2.344, 22.073], [4.567, 5.639, 14.739], [10.151, 4.016, 14.427], [9.878, 9.678, 18.486], [6.068, 6.697, 19.074], [6.21, 8.461, 18.776], [8.324, 3.838, 15.112], [7.373, 0.678, 18.033], [6.813, 4.071, 20.227], [10.252, 2.028, 18.072]]}, "structure_after_r2SCAN": {"cell_angstrom": [10.5, 10.5, 31.0], "elements": "O Si O O O O Si O O O Si O O O Si O O Si O Si O Si O O O Si O Si Si O Si Si O O O O Si O O O O O Si O O O O O Si Si Si Si O O O O O O O O Si O O Si Si Si O O Si O Si O Hf O O O Hf Hf Hf O O O Hf Hf O O O Hf Hf O O Hf O O O O Hf O O Hf Hf Hf O O O O O O Hf O Hf O O O O O Hf O Hf Hf O Hf O Hf O O O O O O Hf O Hf O O O O O Hf Hf O O O O O O O Mo O O O O O Mo Mo O Mo O O Ta O O O O Mo O O O O Mo O Ta O O O", "tags": "1010111101100101101110101000101111011100001000010010101001000001011011002222222111221221121211111221122211222111212121212121212122112212121112111111111111111111111111111111111", "positions_angstrom": [[5.471, 1.294, 12.974], [9.276, 6.598, 8.951], [2.495, 0.183, 11.214], [2.996, 5.014, 5.234], [5.442, 3.915, 12.421], [8.485, 8.2, 12.073], [-0.017, 5.394, 13.454], [7.123, 2.347, 11.211], [1.563, 6.036, 6.965], [8.6, 6.218, 10.35], [1.042, 0.608, 11.794], [9.256, 2.443, 7.518], [2.486, 1.594, 8.958], [8.427, 10.478, 13.435], [8.118, 1.306, 7.407], [7.638, 10.31, 10.911], [3.729, 5.706, 11.924], [5.619, 5.34, 8.505], [4.622, 9.506, 11.769], [3.947, 10.357, 10.539], [7.456, 2.954, 13.746], [3.418, 9.474, 7.488], [2.293, 1.277, 15.897], [8.483, 7.932, 8.432], [3.628, 10.368, 14.093], [4.455, 5.193, 5.936], [5.246, 6.572, 5.574], [1.819, 4.564, 6.301], [4.955, 10.252, 13.184], [4.248, 5.209, 7.594], [2.169, 0.288, 14.61], [1.574, 2.695, 9.817], [2.847, 3.769, 13.481], [1.04, 5.09, 12.262], [0.328, 7.123, 8.897], [6.542, 6.324, 12.062], [8.723, 9.797, 12.014], [2.565, 3.652, 10.71], [0.644, 3.569, 8.805], [4.739, 2.2, 7.651], [10.146, 8.079, 6.523], [4.772, 8.794, 6.912], [8.124, 6.664, 11.834], [6.522, 4.073, 7.985], [7.016, 1.912, 6.373], [3.622, 9.763, 9.09], [6.17, 6.789, 8.032], [5.164, 0.912, 10.248], [5.922, 2.996, 6.894], [5.887, 7.631, 6.659], [6.791, 1.05, 10.299], [8.675, 8.676, 7.007], [1.276, 0.889, 13.391], [8.685, 10.321, 7.055], [0.65, 1.921, 10.907], [0.257, 4.085, 6.198], [2.465, 3.141, 6.822], [9.066, 5.789, 12.812], [2.119, 8.528, 7.341], [7.323, 1.287, 8.822], [10.026, 3.853, 7.651], [3.101, 0.407, 6.755], [5.366, 3.873, 5.634], [5.313, 5.341, 11.657], [0.922, 7.451, 7.404], [6.371, 2.596, 12.619], [9.072, 0.516, 16.088], [9.201, 5.213, 8.052], [2.559, 4.568, 12.053], [5.4, 5.202, 10.058], [3.167, 1.871, 7.503], [7.318, 8.254, 6.169], [9.301, 2.677, 24.344], [7.946, 9.681, 25.805], [2.696, 6.177, 25.815], [7.946, 6.177, 25.806], [9.314, 6.176, 24.338], [6.645, 4.425, 25.444], [9.314, 9.678, 24.336], [8.858, 6.14, 22.176], [1.334, 9.652, 22.012], [9.072, 7.868, 20.281], [1.399, 7.927, 25.445], [6.651, 7.928, 25.436], [7.054, 6.368, 18.264], [7.888, 0.941, 23.855], [5.496, 2.679, 25.873], [7.914, 4.309, 21.712], [3.078, 4.479, 18.545], [2.638, 4.42, 23.864], [1.088, 6.154, 22.043], [1.392, 0.929, 25.452], [9.39, 4.421, 20.271], [6.536, 0.921, 15.535], [3.844, 9.81, 22.18], [2.0, 10.06, 18.05], [-0.11, 9.572, 20.529], [0.244, 2.677, 25.874], [5.167, 4.425, 24.06], [4.89, 9.816, 20.369], [2.426, 4.617, 21.802], [4.062, 6.178, 24.342], [-0.082, 4.425, 24.062], [5.506, 6.182, 25.864], [1.341, 2.857, 21.65], [9.101, 2.641, 22.141], [2.65, 7.93, 23.86], [5.166, 0.931, 24.06], [4.05, 2.679, 24.351], [8.868, 0.987, 20.233], [2.384, 0.941, 21.688], [3.666, 6.197, 22.277], [5.507, 9.676, 25.866], [0.899, 0.834, 20.276], [5.177, 7.929, 24.048], [6.026, 1.166, 20.318], [6.645, 0.93, 25.443], [2.677, 4.6, 16.454], [4.061, 9.679, 24.344], [6.025, 2.188, 17.147], [2.688, 2.68, 25.833], [2.542, 7.925, 21.7], [7.889, 4.418, 23.856], [-0.086, 6.257, 20.467], [0.255, 6.181, 25.869], [6.35, 6.853, 20.9], [2.695, 9.68, 25.816], [6.573, 2.7, 22.159], [-0.082, 0.932, 24.061], [2.637, 0.941, 23.865], [-0.224, 2.519, 20.352], [3.877, 8.093, 20.263], [1.393, 4.424, 25.451], [7.938, 2.679, 25.824], [1.084, 7.931, 20.185], [-0.071, 7.928, 24.052], [7.696, 3.223, 16.722], [7.901, 7.93, 23.851], [7.564, 0.907, 21.739], [7.768, 7.97, 21.766], [9.05, 9.7, 22.174], [0.254, 9.675, 25.867], [1.484, 9.396, 15.155], [4.534, 0.647, 17.408], [4.959, 3.154, 15.6], [10.298, 10.074, 11.611], [4.903, 3.09, 18.556], [3.726, 4.311, 15.046], [6.542, 9.596, 21.615], [0.262, 7.426, 16.992], [7.497, 5.55, 15.11], [0.71, 6.633, 14.259], [3.51, 0.796, 19.971], [7.435, 9.985, 15.08], [2.824, 0.995, 17.742], [7.207, 8.914, 16.355], [0.296, 8.011, 15.411], [4.335, 6.07, 18.391], [2.202, 2.577, 18.389], [5.238, 2.901, 20.654], [1.509, 5.084, 19.677], [6.062, 9.347, 13.938], [3.8, 4.246, 20.397], [9.238, 8.536, 14.95], [9.043, 0.778, 17.842], [3.92, 2.56, 22.172], [4.468, 5.773, 14.72], [10.128, 4.256, 14.55], [9.794, 9.817, 18.474], [5.755, 6.972, 19.131], [5.876, 8.741, 18.846], [8.251, 4.005, 15.101], [7.282, 0.914, 18.118], [6.482, 4.29, 20.33], [9.988, 2.235, 18.261]]}, "run_times": ["melt and quench of 2 cells with the learned potential PET-MAD, 64 runs (175 atoms): 2,414 to 6,155 s each on 4 vCPUs (AMD EPYC, Intel Xeon).", "r²SCAN relaxation, 128 runs (175 atoms): 132 to 1,248 s each on 16 vCPUs (AMD EPYC, Intel Xeon).", "HSE06 single point, 4 runs (175 atoms): 655 to 1,782 s each on 16 vCPUs (AMD EPYC, Intel Xeon)."]}